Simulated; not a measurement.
{"formula": "C4H6O2N2", "space_group": "Pc", "property": "Bader charges", "method": {"name": "r²SCAN+rVV10, with Bader's analysis of the density", "program": "our DFT code", "known_error": "In our tests on over 100 crystals, our DFT code's and VASP's mean charges of an element differed by 0.01 e in the median, and by about 0.3 e at most, in perchlorates, where our DFT code's match a calculation with all the electrons."}, "notes": ["Sites are numbered by element in the order of the structure's list, and are given only where an element's atoms differ by 0.05 e or more.", "A Bader charge is not an oxidation state: in a salt it's usually smaller, and in an alloy it also counts how the atoms share the space.", "Our own script averages the atoms' charges, and gives any maximum of the density on a bond between two like atoms of a non-metal or metalloid to those atoms.", "The remaining notes are on the crystal's structure and ground state.", "In a crystal of molecules, the gap in r²SCAN+rVV10 was typically 35 to 45% narrower than by G₀W₀ in our tests."], "values": {"mean_charges_e": {"C": 0.89, "H": 0.25, "O": -1.22, "N": -1.32}, "charges_of_unlike_sites_e": {"C1": 0.33, "C2": 1.59, "C3": 0.66, "C4": 0.99, "H1": 0.06, "H2": 0.51, "H3": 0.65, "H4": 0.15, "H5": 0.08, "H6": 0.05, "O1": -1.17, "O2": -1.26}, "mean_basin_volumes_Å3": {"C": 7.4, "H": 4.7, "O": 16.4, "N": 17.2}}, "structure": {"cell": {"a": 7.848, "b": 3.842, "c": 10.323, "beta": 125.36}, "sites": [["C", "2a", 0, 0.0243, 0], ["C", "2a", 0.334, 0.0505, 0.0363], ["C", "2a", 0.4507, 0.1719, 0.9662], ["C", "2a", 0.6535, 0.3244, 0.0909], ["H", "2a", 0.0522, 0.1373, 0.1144], ["H", "2a", 0.0714, 0.2791, 0.8533], ["H", "2a", 0.3493, 0.3202, 0.7555], ["H", "2a", 0.4835, 0.0686, 0.4266], ["H", "2a", 0.8421, 0.1122, 0.909], ["H", "2a", 0.9992, 0.2583, 0.509], ["O", "2a", 0.334, 0.404, 0.8395], ["O", "2a", 0.4299, 0.1251, 0.6601], ["N", "2a", 0.1343, 0.1326, 0.9532], ["N", "2a", 0.8123, 0.4567, 0.1793]], "relaxed_in": "r²SCAN+rVV10", "starting_structure": "a measured one from the Crystallography Open Database"}, "ground_state": {"method": "r²SCAN+rVV10", "program": "our DFT code", "energy_above_hull_meV_per_atom": 248, "magnetic_order": "none"}, "notes_on_the_results": {"notes": ["The remaining notes are on the crystal's structure and ground state.", "Its volume ends 6% smaller than in the measured structure from which it began. The calculation leaves out thermal and zero-point expansion.", "Another structure of this formula, a measured one (COD 2014742) in space group P2_1/c, made of separate C₄H₆O₂N₂ molecules whose atoms are bonded differently, lies 103 meV per atom below the crystal."]}, "run_times": {"this_property": ["Our DFT code, r²SCAN+rVV10 single point with Bader charges (28 atoms, 150 k-points): 16 s on 16 vCPUs (AMD EPYC)."]}}